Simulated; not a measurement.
{"formula": "In4Sb3Se", "space_group": "I-42m", "property": "surface energy and work function", "of": {"face": "(0 0 1)", "terminations": ["half a plane of In, with SbSe at 1.59 Å beneath it as cut", "half a plane of In, with 2 Sb at 1.64 Å beneath it as cut"]}, "method": {"name": "r²SCAN+rVV10 on a slab", "program": "dft", "known_error": "In our r²SCAN tests, work functions were 0.2 eV too low on average and up to 0.7 (37 faces of 16 crystals), and five elements' mean surface energies within 21% of measurement; compounds' are untested."}, "notes": ["The surface stress is rough: in our test on one face of a metal, it went from 0.8 to 1.9 N/m with the mesh and the thickness.", "The cut leaves half of one plane on each side, and a face that ends in a whole plane can have very different values.", "The cut breaks 7.0 In–Sb (2.84 Å) and 2.3 In–Se (2.77 Å) bonds per nm², for the two new faces together.", "The slab's two sides differ, so its energy and stress are their means, and any pair of numbers is in the order of the terminations.", "The slab is bare and stoichiometric. A learned potential (PET-OMat) chose its cut and starting positions, from which r²SCAN+rVV10 relaxed it, with its middle held. A reconstruction may have been missed, and no other thickness was tried.", "The values leave out spin–orbit coupling."], "caution": "Some of these results are doubtful; see the notes after them.", "values": {"mean_surface_energy_J_per_m2": 0.51, "work_function_eV": [4.44, 3.98], "mean_tensile_surface_stress_averaged_over_directions_N_per_m": 1.1, "outer_atoms_move_out_from_slab_middle_A": [{"In": -0.94}, {"In": -1.6}]}, "structure": {"cell": {"a": 6.535, "c": 12.913}, "sites": [["In", "8i", 0.2453, 0.2453, 0.3772], ["Sb", "2a", 0, 0, 0], ["Sb", "4d", 0, 0.5, 0.25], ["Se", "2b", 0, 0, 0.5]], "relaxed_in": "r²SCAN+rVV10", "starting_structure": "a calculated one from the Alexandria database", "slab": {"atoms": 32, "thickness_A": 12.9, "surface_cell": {"a": 6.53, "b": 13.07, "gamma": 90.0}}}, "ground_state": {"method": "r²SCAN+rVV10", "program": "dft", "energy_above_hull_meV_per_atom": 103, "magnetic_order": "none"}, "notes_on_the_results": {"notes": ["Relaxing moves In atoms by up to 1.6 Å, so the values are of a face that has rearranged, and may no longer end as it was cut.", "Another cut of this face gives 0.47 J/m², as the mean of its two sides.", "Another cut of this face, which the learned potential puts about as low or lower, wasn't calculated to the end or failed a check."]}, "run_times": {"this_property": ["The learned potential PET-OMat, first guess at the structure, which DFT may not use (8 atoms): 10 s on 4 vCPUs (AMD EPYC).", "The learned potential PET-OMat, screening and relaxations of candidate slabs, 4 runs (at most 112 atoms): from 35 s (1 face) to 3.5 min (13 faces) on 16 vCPUs, summing to 6.5 min.", "r²SCAN+rVV10 relaxation in a fixed cell, 6 runs (cell with vacuum): from 42 s (16 atoms, 36 k-points, 6 steps) to 3.4 min (32 atoms, 18 k-points, 20 steps) on 16 vCPUs (AMD EPYC), summing to 10 min.", "r²SCAN+rVV10 single point, 8 runs: from 29 s (8 atoms, 891 k-points) to 2.0 min (48 atoms, 36 k-points, cell with vacuum) on 16 vCPUs, summing to 8.7 min.", "r²SCAN+rVV10 single point, 3 runs: from 32 s (8 atoms, 735 k-points) to 66 s (16 atoms, 432 k-points) on 16 vCPUs (AMD EPYC), summing to 2.3 min.", "r²SCAN+rVV10 single point with band energies (16 atoms, 81 k-points, bands at 20 k-points, cell with vacuum): 51 s on 16 vCPUs (AMD EPYC).", "Together these used 7.5 vCPU-hours.", "These runs were for 6 cuts of its faces together."]}}